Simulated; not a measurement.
{"formula": "Ca2SnGeN4", "space_group": "Pmn2_1", "property": "spin–orbit splittings at the band edges", "method": {"name": "r²SCAN with spin–orbit coupling", "program": "dft", "known_error": "In our tests on 11 semiconductors with no atom heavier than tellurium, r²SCAN's split-off energies were typically 5% under the measured ones (in Carrier and Wei, arXiv:cond-mat/0403409), while its gaps are usually too narrow, and its spin splittings have had only one test against measurement (Sakano et al., arXiv:1205.3005)."}, "notes": ["The bands, and so the gap, were made self-consistent with spin–orbit coupling, with no atom moved.", "Coordinates of k are in the reciprocal axes of the conventional cell.", "The remaining notes are on the crystal's structure and ground state.", "The gap in r²SCAN is typically 20 to 30% too narrow, by our tests."], "values": {"r²SCAN_gap_without_the_coupling_eV": 1.29, "r²SCAN_gap_with_the_coupling_eV": 1.29, "valence_top_at": "near k = (0, 0.33, 0)", "conduction_bottom_at": "Γ", "valence_spin_splitting_meV": 6, "conduction_spin_splitting_meV": 0, "conduction_spin_splitting_coefficient_α_eV_Å": 0.06}, "structure": {"cell": {"a": 6.753, "b": 6.608, "c": 5.441}, "sites": [["Ca", "4b", 0.2484, 0.1703, 0], ["Sn", "2a", 0, 0.3564, 0.4799], ["Ge", "2a", 0, 0.6546, 0.9745], ["N", "2a", 0, 0.3951, 0.1025], ["N", "2a", 0, 0.6341, 0.6358], ["N", "4b", 0.234, 0.8088, 0.053]], "relaxed_in": "r²SCAN", "starting_structure": "a calculated one from the Alexandria database"}, "ground_state": {"method": "r²SCAN", "program": "dft", "energy_above_hull_meV_per_atom": 96, "magnetic_order": "none"}, "notes_on_the_results": {"notes": ["Without the coupling, neither edge is a threefold level that lies clear of the other bands, so no split-off energy is given.", "Spins at the valence edge: the band's two branches lie 6.3 meV apart. The edge lies 0.159 Å⁻¹ from the zone-boundary point k = (0, 0.5, 0), where time reversal makes them meet, and 35 meV higher than the band there. That is more than the splitting, so the edge has been moved by something else, and no linear coefficient describes it. Close to that point the band's branches part by 2αk, with α of 0.27 eV Å along [0 1 0] and next to nothing across it, which doesn't count as the edge's.", "Spins at the conduction edge: the band's two branches lie within 1 meV of each other. Near Γ they part by 2αk, with a linear coefficient α of 0.06 eV Å along [1 0 0], under 0.05 along [0 1 0], and next to nothing at right angles to both. The spins circle round the point at right angles to k, in Rashba's pattern. Their component along any one axis makes up at most 81% of their squared length, with each direction of k weighted by its splitting squared. Rashba's pattern makes up 89% of the spins' squared length, with the same weights."]}, "run_times": {"this_property": ["r²SCAN+SOC single point with band energies (16 atoms, 48 k-points, with a search for the band edges over many further k-points): 78 s on 16 vCPUs (AMD EPYC)."]}}